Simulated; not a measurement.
{"property": "XPS core-level shifts at a defect", "host": "Hf₀.₅Zr₀.₅O₂ in hafnia's polar orthorhombic form, with Hf and Zr in alternate (001) planes", "formula": "HfZrO4", "space_group": "Pc", "defect": "W on a site of Hf next to a vacancy of O", "symbol": "W_Hf–v_O(+2)", "charge": 2, "series": ["Core-level shifts of W in Hf₀.₅Zr₀.₅O₂ in hafnia's polar orthorhombic form, with Hf and Zr in alternate (001) planes", "Core-level shifts of the host's atoms around a guest on a site of Hf next to a vacancy of O in Hf₀.₅Zr₀.₅O₂ in hafnia's polar orthorhombic form, with Hf and Zr in alternate (001) planes"], "method": "Every value is calculated by DFT, and not measured, in the plane-wave PAW program VASP 6.6.1. The cell has 144 sites, on a lattice from r²SCAN in our DFT code, with one mean-value k-point, a cutoff of 410 eV and the PAW files Hf_sv_GW, O, W_sv and Zr_sv. The start is the lowest state of this charge in an earlier search of many sites, shapes and spins, in r²SCAN and HSE06. Its relaxation is in the meta-GGA r²SCAN, as a closed shell. That state's bonds, charges and core levels are used to choose at most three atoms, within 5.5 Å of the defect. On that structure, r²SCAN, the screened hybrid HSE06 and the GGA PBEsol give each one's binding energy as the difference of two total energies (ΔSCF), without and with a whole core hole. Its electron leaves the cell, the valence electrons relax, and the atoms and the other core electrons are held. The hole has no spin, and there is no spin–orbit coupling. Such an energy holds a constant of the PAW file, so only its shift is given, from a reference in the same supercell. Our own code aligns each cell with the perfect one by its far atoms' core levels, and takes out the potential of a charged defect's images, as Kumagai and Oba's point charges (Phys. Rev. B 89, 195205) in the crystal's calculated static permittivity. Bader charges are from critic2, with the smooth valence density summed in the whole density's basins, so they can differ from all-electron ones. The warm-ups start from neutral atoms' density, which in a charged cell draws a harmless warning from VASP's mixer (BRMIX).", "definitions": "A positive shift is to a higher binding energy. It's that between two peaks of one sample, with one Fermi level, in the limit of few defects. A defect that moves the Fermi level also moves all the peaks together, which isn't counted. A charged defect's own potential is counted, with no screening by free carriers or by a nearby defect of the other sign. The initial-state part is from the Kohn–Sham core level in the ground state, and the screening part is the rest, which is negative where the electrons screen the hole better than at the reference. The final state is the one that an SCF with a closed shell reached, and there are no satellites, widths or intensities. Few atoms lie beside a dilute defect, so a shift doesn't show that its peak could be seen. A small v is a vacancy.", "lab_check": "This method missed its lab check, whose mark was a mean miss of 25%. On 36 shifts of a host's atom with one or two known bonds changed, r²SCAN's mean miss was 0.63 eV, or 56% of the measured shifts' mean size (59% in HSE06 and 52% in PBEsol). Of the 34 that were measured at 0.3 eV or more, it gave 33 the right sign and 1 almost no shift, but it gave the smaller shift of Si–H in silicon the wrong sign. All are lines of O, C, Si, Ge or As, so no metal's line was checked, and none was measured at a lone defect in a bulk crystal. They are of the same bond at a surface, at an interface or in a film, where its strain, screening and charge differ. Our shift was too large in 13 of the 14 where our defect was charged (mostly O–H), and too small in 15 of the 22 where it was neutral. On 6 shifts between two forms of a guest, mostly in heavily doped or implanted samples, r²SCAN's mean miss was 2.55 eV (89%), with every sign right. Most of that miss is from two shifts in SiO₂ between forms of opposite charge, which it made about 2.5 times too large.", "known_error": "In our tests in r²SCAN, a cell about twice as large moved 35 shifts at 16 charged defects by a mean 0.02 eV (1.5% of their mean size) and at most 0.08, and 12 shifts at 6 neutral ones by a mean 0.04 eV (6%) and at most 0.15, at a deep defect in silicon. A cutoff of 600 eV with harder PAW files for the light elements moved 20 shifts by a mean 0.01 eV (0.7%). Like atoms' core levels in the perfect cells differ by up to 0.04 eV, and mostly by under 0.01, so a shift of under 0.1 eV means little. Searching 61 defects again, with three times the random moves, found a lower state at 7 of their 183 stable charges (4%).", "notes": ["In the search for starts, another spin was too close to this closed shell to tell which is lower.", "In our tests on a few gas molecules, this PAW file for Hf, with its frozen core, made Hf 4f shifts from the HfO₂ molecule's line about 0.3 eV (19%) larger than all-electron ΔSCF's in PySCF."], "lines": [{"line": "W 4f", "atom": "W1", "which": "the defect's own W", "neighbours_in_r²SCAN": "6 O at 1.85 to 2.19 Å", "Bader_charge_in_r²SCAN_e": 2.33, "against": "the line of W_Hf(+2) in the same crystal", "shift_eV": {"r²SCAN": -1.74, "HSE06": -2.07, "PBEsol": -1.49}, "agreement_between_methods": "The three methods agree on the sign. They span 0.58 eV, or 33% of their mean size.", "parts_in_r²SCAN_eV": {"initial_state": -1.5, "screening": -0.24}, "alignment_and_images_included_in_r²SCAN_eV": -0.05, "reference_sites_in_r²SCAN": [{"neighbours": "7 O at 1.84 to 2.19 Å", "Bader_charge_e": 3.06}]}, {"line": "O 1s", "atom": "O2", "which": "the O whose bonds the defect changes most, or one of several such, which is on or near a site of its own, 1.9 Å from the nearest part of the defect", "neighbours_in_r²SCAN": "1 W at 1.85 Å, 1 Hf at 2.27 Å and 1 Zr at 2.29 Å", "Bader_charge_in_r²SCAN_e": -1.18, "against": "the line of O on the same kind of site in the perfect crystal", "shift_eV": {"r²SCAN": 1.02, "HSE06": 0.99, "PBEsol": 1.04}, "shift_from_the_mean_line_of_all_its_sites_eV": {"r²SCAN": 0.8, "HSE06": 0.75, "PBEsol": 0.81}, "agreement_between_methods": "The three methods agree on the sign. They span 0.05 eV, or 5% of their mean size.", "parts_in_r²SCAN_eV": {"initial_state": 1.42, "screening": -0.4}, "alignment_and_images_included_in_r²SCAN_eV": 0.21, "reference_sites_in_r²SCAN": [{"share": 0.25, "neighbours": "2 Hf at 2.12 to 2.24 Å and 2 Zr at 2.15 to 2.26 Å", "Bader_charge_e": -1.34, "shift_from_the_mean_eV": 0.21}, {"share": 0.25, "neighbours": "2 Hf at 2.13 to 2.25 Å and 2 Zr at 2.13 to 2.26 Å", "Bader_charge_e": -1.34, "shift_from_the_mean_eV": 0.23}, {"is_this_atom's": true, "share": 0.25, "neighbours": "2 Hf at 2.04 to 2.13 Å and 1 Zr at 2.17 Å", "Bader_charge_e": -1.32, "shift_from_the_mean_eV": -0.22}, {"share": 0.25, "neighbours": "2 Zr at 2.04 to 2.16 Å and 1 Hf at 2.13 Å", "Bader_charge_e": -1.32, "shift_from_the_mean_eV": -0.22}]}, {"line": "Hf 4f", "atom": "Hf11", "which": "the Hf whose bonds the defect changes most, or one of several such, which is on or near a site of its own, 2.4 Å from the nearest part of the defect", "neighbours_in_r²SCAN": "6 O at 2.01 to 2.22 Å", "Bader_charge_in_r²SCAN_e": 2.61, "against": "the line of Hf in the perfect crystal", "shift_eV": {"r²SCAN": -0.05, "HSE06": 0.01, "PBEsol": -0.07}, "agreement_between_methods": "The three methods agree that it's within 0.1 eV of zero. They span 0.08 eV.", "parts_in_r²SCAN_eV": {"initial_state": 0.03, "screening": -0.08}, "alignment_and_images_included_in_r²SCAN_eV": 0.2, "reference_sites_in_r²SCAN": [{"neighbours": "7 O at 2.04 to 2.25 Å", "Bader_charge_e": 2.66}]}], "structure_in_r²SCAN": {"shape": "One W lies on a 7-fold site of Hf, with 6 O at 1.85 to 2.19 Å. A 4-fold site of O is empty, 2.19 Å from the W. The empty site of O is of kind 2 of 4, which has 2 Hf at 2.13 to 2.25 Å and 2 Zr at 2.13 to 2.26 Å in the perfect crystal.", "largest_force_eV_per_Å": 0.03, "triplet_above_the_closed_shell_at_this_structure_and_k_point_eV": 0.49, "nearest_and_most_shifted_atoms": {"columns": "atom, x, y and z (Å from the defect's middle), Bader charge (e), and initial-state shift (eV; Hf 4f, O 1s, W 4f and Zr 3d) from its own site in the perfect crystal, or for one of the defect's own atoms from its reference", "rows": ["W1 -0.569 0.699 0.618 +2.33 -1.50", "O2 -1.331 2.245 -0.061 -1.18 +1.42", "O3 -1.781 -0.284 1.852 -1.27 +0.81", "O4 1.166 1.583 0.000 -1.28 +0.90", "O5 0.023 1.622 2.364 -1.26 +0.59", "O6 -1.978 -0.269 -0.572 -1.31 +0.83", "Zr7 -0.821 -1.712 -1.874 +2.56 +0.32", "O8 0.746 -0.667 1.706 -1.33 +0.59", "Zr9 1.835 0.748 -1.852 +2.60 +0.18", "O10 0.791 -0.718 -2.985 -1.36 +0.46", "Hf11 2.232 -1.789 0.730 +2.61 +0.03", "O12 3.044 -0.425 -0.607 -1.35 +0.30", "O13 1.176 -3.230 -0.192 -1.34 +0.48", "O14 -1.381 -2.675 -0.067 -1.32 +0.33", "O15 0.065 1.701 -2.637 -1.31 +0.25", "O16 -2.588 2.367 2.442 -1.31 +0.21"]}, "references": {"W_Hf(+2)": "One W lies on a 7-fold site of Hf, with 7 O at 1.84 to 2.19 Å."}, "primitive_cell_Å": ["0.0000 5.0511 0.0000", "-0.0077 0.0000 5.0781", "5.2654 0.0000 -0.0080"], "supercell_matrix": [[-2, 1, -1], [1, -2, -1], [-1, -2, 1]], "nearest_image_Å": 12.5}, "run_times": ["r²SCAN relaxation in VASP, with core levels and a triplet's single point, 2 runs (143 to 144 atoms): 1,136 to 1,286 s each on 16 vCPUs (Intel Xeon).", "r²SCAN relaxation of the perfect cell in VASP, with core levels (144 atoms): 748 s on 16 vCPUs (AMD EPYC).", "r²SCAN single point in VASP, and its Bader charges in critic2, 3 runs (143 to 144 atoms): 243 to 316 s each on 16 vCPUs (AMD EPYC, Intel Xeon).", "r²SCAN single points without a core hole and with each, in VASP, from a semilocal warm-up, 4 runs (143 to 144 atoms): 438 to 1,245 s each on 16 vCPUs (AMD EPYC, Intel Xeon).", "HSE06 single point without a core hole, in VASP, from a semilocal warm-up, 3 runs (143 to 144 atoms): 1,276 to 1,819 s each on 16 vCPUs (AMD EPYC, Intel Xeon).", "HSE06 single point with a core hole, in VASP, from a semilocal warm-up, 9 runs (143 to 144 atoms): 953 to 1,788 s each on 16 vCPUs (AMD EPYC, Intel Xeon).", "PBEsol single points without a core hole and with each, in VASP, from a semilocal warm-up, 4 runs (143 to 144 atoms): 208 to 1,076 s each on 16 vCPUs (AMD EPYC, Intel Xeon).", "PBEsol single point without a core hole, in VASP, from a semilocal warm-up (144 atoms): 122 s on 16 vCPUs (AMD EPYC)."]}